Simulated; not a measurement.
{"material": "amorphous SiO₂/largely crystalline HfO₂ with an oxide layer of 50% Mo and 50% Y", "family": "dipole layers between amorphous silica and largely crystalline hafnia", "design": {"dopant": "Y", "codopant": "Mo", "share": 50}, "added_cations_1e14_per_cm2": {"Mo": 3.63, "Y": 3.63}, "method": "Learned potentials made this structure. NEP89 quenched the two films, and PET-MAD relaxed them, and then, with every mass set to 25 u, melted the middle of the stack at 5000 K, held it at 3200 K for 4.5 ps, cooled it to 1400 K in 9 ps and then to 100 K, and relaxed it. r²SCAN at 500 eV (PAW, Γ point, dipole correction) then relaxed it for up to 12 steps, towards 0.12 eV/Å. Atoms tagged 0 stayed where the potentials put them, and those tagged 2 moved as one body. The undoped stacks' and crystalline oxides' values were calculated beforehand in the DFT code, with the same PAW files. A threshold shift is the vacuum step of a blank, which is the same stack with a layer of HfO₂, less this stack's.", "check_against_measurements": "This method missed its check: for six elements, differences between mean shifts were 0.32 V off, where 0.25 was allowed and predicting no change gives 0.44. That supports a large change's direction, and not its size. The other quantities are unchecked. No measured shift was compared for Mo. Measured with Y alone, in other stacks: −0.14 V for 0.1 nm of its oxide, and −0.22 V for 0.7 nm (Zheng et al., IEEE Transactions on Electron Devices, 2022).", "limits": "There is no silicon channel, gate metal or fixed charge, and the layer was put at the interface by hand. The potentials have no explicit long-range electrostatics. PET-MAD's energies favour large dipoles more than r²SCAN's do, so it probably exaggerates differences between layers. The slab's free faces can set its gap. The melt's height is fixed by an assumed volume for each oxide, which the added thickness mostly repeats.", "note": "This is one small glass. Its step scatters from glass to glass by 0.6 to 1.2 V, depending on the layer, so only the mean of many is a prediction. A state's shares are as the DFT code divides it among the atoms, and another division would give other shares.", "zero_of_the_shifts": "The blank only adds HfO₂ to HfO₂, which should shift nothing, yet its vacuum step lies 0.26 ± 0.05 V from that of the stack with no layer, for an unknown cause. So the zero of these shifts is unsure by about that much, and those from the blank were mostly more negative than the measured ones. This layer's mean shift is negative from the blank and positive from the stack with no layer, so the calculation doesn't show which way it moves a threshold.", "threshold_shift_of_all_cells_V": {"mean": -0.226, "standard_error": 0.074, "cells": 128, "mean_from_the_stack_with_no_layer": 0.039}, "r2SCAN": {"vacuum_step_hafnia_less_silica_eV": -1.52, "slab_gap_eV": 2.593, "highest_filled_state_shares": {"Si": 0.0, "O": 0.93, "Hf": 0.04, "Mo": 0.01, "Y": 0.03}, "lowest_empty_state_shares": {"Si": 0.0, "O": 0.38, "Hf": 0.06, "Mo": 0.55, "Y": 0.0}, "threshold_shift_V": 0.127, "largest_force_left_eV_per_angstrom": 0.1, "dopants": {"Mo": {"effective_coordination_number": 3.78, "oxygen_bond_angstrom": 1.785, "share_of_its_oxygens_on_Si": 0.12, "share_of_its_oxygens_on_Hf": 0.53}, "Y": {"effective_coordination_number": 5.46, "oxygen_bond_angstrom": 2.275, "share_of_its_oxygens_on_Si": 0.57, "share_of_its_oxygens_on_Hf": 0.39}}, "Si_O_Si_bridges": 42, "oxygens_on_one_Si": 13, "O_O_bonds": 0}, "structure_from_the_learned_potentials": {"cell_angstrom": [10.5, 10.5, 30.0], "elements": "Si O O O O O O O O O Si Si O Si O O O O O Si O O Si Si Si O O Si O O O O O Si Si Si Si O O O Si O Si O O Si O Si O O O O O O O Si Si O O Si O Si Si O O Si O O O O O Si Hf Hf O Hf Hf O O O Hf O Hf O O O O O O O O O O O Hf Hf O O O O O O O O O O O Hf O O O Hf O Hf Hf O Hf O O Hf O Hf Hf O O Hf O O Hf O O Hf Hf O Hf O O O Hf O Hf O O Hf O Mo O O Y O Y O O Mo O O O Mo O O O Y O O O Y O Mo O O", "tags": "01001000000011111010000110011010001111010101011010101011001001100001111011121212221222222221112211222112122112121211121212221112211121211112122111111111111111111111111111", "positions_angstrom": [[1.001, 0.464, 6.344], [0.388, 10.116, 10.673], [0.733, 9.462, 5.717], [10.414, 1.648, 6.002], [1.032, 3.002, 11.728], [9.079, 9.995, 8.681], [3.467, 5.588, 7.556], [7.79, 6.24, 5.356], [2.524, 7.428, 5.731], [0.857, 7.606, 7.669], [3.625, 1.691, 6.807], [9.263, 5.832, 5.938], [4.138, 10.349, 12.398], [4.238, 9.0, 11.392], [5.61, 1.965, 13.134], [7.664, 2.424, 10.262], [7.962, 6.75, 11.432], [1.061, 4.887, 7.905], [3.14, 7.797, 11.484], [0.24, 6.236, 8.298], [2.949, 3.075, 7.294], [9.174, 3.035, 8.035], [0.988, 7.881, 6.066], [9.002, 5.627, 10.758], [1.162, 0.544, 14.197], [4.939, 6.402, 5.408], [7.831, 2.153, 5.978], [0.306, 1.176, 11.495], [10.303, 6.24, 9.91], [4.55, 7.909, 7.488], [4.928, 1.462, 10.484], [6.599, 3.22, 8.035], [0.977, 0.293, 7.95], [2.572, 4.368, 8.168], [4.733, 10.367, 17.099], [10.446, 0.25, 9.231], [2.404, 3.741, 11.33], [7.476, 9.115, 10.544], [10.41, 6.859, 5.346], [5.617, 8.308, 12.062], [3.802, 6.824, 6.523], [10.431, 1.744, 9.932], [9.294, 2.764, 6.412], [8.07, 4.865, 9.675], [5.089, 1.95, 6.14], [6.776, 7.739, 10.997], [2.751, 4.07, 9.774], [7.906, 3.385, 9.012], [1.457, 0.641, 12.622], [3.947, 0.714, 8.041], [2.174, 10.107, 15.082], [9.305, 6.053, 7.563], [3.732, 7.082, 13.894], [6.349, 5.993, 7.518], [3.481, 2.766, 12.059], [4.506, 1.512, 12.04], [7.565, 9.588, 9.012], [6.233, 4.165, 5.581], [4.83, 5.692, 12.159], [6.339, 5.727, 5.911], [6.504, 0.295, 8.786], [4.964, 0.421, 9.246], [3.379, 6.468, 12.434], [2.498, 0.951, 5.896], [7.126, 8.416, 7.992], [6.422, 2.822, 6.448], [9.533, 4.225, 5.686], [9.364, 4.642, 12.001], [5.831, 7.12, 9.823], [2.311, 5.214, 12.173], [4.42, 9.515, 9.896], [5.906, 7.376, 8.223], [2.582, 0.386, 19.707], [8.628, 2.443, 20.612], [5.3, 0.436, 15.675], [8.904, 6.985, 24.225], [5.631, 0.034, 20.218], [1.901, 8.24, 22.641], [9.124, 0.769, 19.717], [1.904, 0.265, 22.836], [3.653, 9.652, 23.125], [5.403, 8.24, 22.643], [8.852, 5.508, 19.87], [0.156, 5.836, 24.649], [3.653, 3.029, 24.596], [8.904, 5.513, 22.839], [0.154, 8.275, 24.598], [5.402, 2.989, 22.64], [7.149, 3.028, 24.595], [7.153, 8.278, 24.6], [3.655, 0.589, 24.649], [7.022, 4.722, 13.446], [4.29, 1.672, 19.906], [6.272, 7.166, 14.668], [3.654, 4.4, 23.125], [0.154, 9.65, 23.127], [0.757, 10.477, 17.428], [6.643, 3.159, 16.615], [0.154, 3.027, 24.594], [7.152, 0.588, 24.654], [1.904, 2.99, 22.64], [4.188, 8.884, 16.585], [10.13, 6.979, 20.376], [3.654, 5.838, 24.652], [5.411, 5.383, 19.673], [8.903, 8.24, 22.643], [5.405, 0.264, 22.835], [2.087, 9.068, 16.934], [7.899, 2.002, 14.472], [5.402, 5.514, 22.836], [3.566, 4.06, 21.004], [7.153, 9.651, 23.129], [1.57, 3.926, 18.044], [1.905, 6.985, 24.223], [5.355, 3.348, 20.538], [10.268, 4.172, 20.811], [8.514, 3.624, 16.99], [8.902, 0.264, 22.84], [7.498, 6.914, 20.517], [5.404, 1.736, 24.223], [7.271, 4.218, 21.066], [8.903, 1.736, 24.225], [5.403, 6.986, 24.225], [7.152, 5.839, 24.649], [3.79, 9.9, 21.006], [5.338, 2.524, 15.28], [8.402, 3.586, 19.017], [0.154, 0.588, 24.65], [1.905, 1.737, 24.223], [2.2, 8.881, 19.039], [0.286, 9.39, 21.008], [1.646, 7.659, 20.557], [7.152, 4.401, 23.124], [3.614, 2.538, 15.996], [0.154, 4.401, 23.124], [6.729, 1.743, 20.585], [9.653, 2.056, 17.075], [1.41, 1.879, 19.717], [8.939, 8.691, 20.447], [1.906, 5.515, 22.833], [9.346, 0.146, 17.846], [3.65, 8.279, 24.595], [8.903, 2.99, 22.641], [1.71, 3.977, 19.96], [5.842, 0.003, 18.242], [8.448, 0.312, 14.476], [0.985, 7.424, 16.892], [4.826, 4.614, 14.943], [0.301, 4.015, 13.66], [1.851, 5.926, 19.79], [7.79, 2.869, 12.259], [5.381, 8.273, 19.482], [0.978, 2.078, 14.759], [10.264, 6.251, 16.096], [9.194, 7.303, 15.361], [9.252, 5.589, 17.772], [7.195, 9.612, 21.056], [5.415, 6.939, 20.551], [8.925, 8.833, 18.515], [7.237, 9.856, 13.677], [9.455, 4.477, 15.432], [1.676, 2.166, 16.928], [0.948, 5.769, 14.819], [10.2, 10.24, 14.385], [3.737, 7.008, 21.094], [5.018, 8.994, 14.412], [9.479, 1.476, 12.474], [5.657, 5.706, 13.874], [8.153, 10.37, 16.164], [3.279, 0.418, 17.725]]}, "structure_after_r2SCAN": {"cell_angstrom": [10.5, 10.5, 30.0], "elements": "Si O O O O O O O O O Si Si O Si O O O O O Si O O Si Si Si O O Si O O O O O Si Si Si Si O O O Si O Si O O Si O Si O O O O O O O Si Si O O Si O Si Si O O Si O O O O O Si Hf Hf O Hf Hf O O O Hf O Hf O O O O O O O O O O O Hf Hf O O O O O O O O O O O Hf O O O Hf O Hf Hf O Hf O O Hf O Hf Hf O O Hf O O Hf O O Hf Hf O Hf O O O Hf O Hf O O Hf O Mo O O Y O Y O O Mo O O O Mo O O O Y O O O Y O Mo O O", "tags": "01001000000011111010000110011010001111010101011010101011001001100001111011121212221222222221112211222112122112121211121212221112211121211112122111111111111111111111111111", "positions_angstrom": [[1.001, 0.464, 6.344], [0.436, 10.085, 10.638], [0.733, 9.462, 5.717], [10.414, 1.648, 6.002], [1.186, 2.92, 11.635], [9.079, 9.995, 8.681], [3.467, 5.588, 7.556], [7.79, 6.24, 5.356], [2.524, 7.428, 5.731], [0.857, 7.606, 7.669], [3.625, 1.691, 6.807], [9.263, 5.832, 5.938], [4.298, 10.336, 12.392], [4.304, 8.984, 11.396], [5.79, 1.933, 13.058], [7.698, 2.38, 10.235], [8.031, 6.724, 11.43], [1.061, 4.887, 7.905], [3.232, 7.766, 11.536], [0.24, 6.236, 8.298], [2.949, 3.075, 7.294], [9.174, 3.035, 8.035], [0.988, 7.881, 6.066], [9.062, 5.597, 10.758], [1.443, 0.458, 14.066], [4.939, 6.402, 5.408], [7.831, 2.153, 5.978], [0.453, 1.15, 11.441], [10.329, 6.249, 9.903], [4.55, 7.909, 7.488], [4.919, 1.461, 10.447], [6.599, 3.22, 8.035], [0.977, 0.293, 7.95], [2.572, 4.368, 8.168], [5.102, 10.235, 16.946], [10.45, 0.228, 9.221], [2.549, 3.708, 11.304], [7.51, 9.091, 10.532], [10.41, 6.859, 5.346], [5.695, 8.27, 12.037], [3.802, 6.824, 6.523], [10.456, 1.72, 9.918], [9.294, 2.764, 6.412], [8.09, 4.848, 9.697], [5.089, 1.95, 6.14], [6.843, 7.696, 10.972], [2.846, 4.065, 9.751], [7.906, 3.385, 9.012], [1.674, 0.582, 12.475], [3.947, 0.714, 8.041], [2.488, 10.032, 14.922], [9.305, 6.053, 7.563], [3.94, 6.979, 13.898], [6.349, 5.993, 7.518], [3.63, 2.785, 12.092], [4.622, 1.502, 12.027], [7.565, 9.588, 9.012], [6.233, 4.165, 5.581], [4.94, 5.608, 12.123], [6.339, 5.727, 5.911], [6.504, 0.295, 8.786], [4.964, 0.404, 9.234], [3.517, 6.405, 12.439], [2.498, 0.951, 5.896], [7.126, 8.416, 7.992], [6.422, 2.822, 6.448], [9.533, 4.225, 5.686], [9.489, 4.589, 11.952], [5.867, 7.091, 9.82], [2.426, 5.169, 12.152], [4.45, 9.489, 9.893], [5.906, 7.376, 8.223], [2.998, 0.164, 19.556], [9.137, 2.189, 20.386], [5.657, 0.353, 15.545], [9.421, 6.738, 23.983], [6.1, -0.193, 20.036], [2.417, 7.992, 22.398], [9.559, 0.488, 19.482], [2.42, 0.018, 22.593], [4.17, 9.404, 22.882], [5.92, 7.992, 22.4], [9.336, 5.29, 19.706], [0.673, 5.588, 24.406], [4.17, 2.781, 24.354], [9.42, 5.266, 22.597], [0.67, 8.028, 24.355], [5.918, 2.742, 22.397], [7.666, 2.78, 24.353], [7.669, 8.03, 24.358], [4.171, 0.341, 24.407], [7.117, 4.608, 13.342], [4.742, 1.424, 19.758], [6.512, 7.085, 14.568], [4.17, 4.153, 22.882], [0.67, 9.403, 22.885], [1.139, 10.285, 17.3], [6.936, 3.031, 16.635], [0.671, 2.78, 24.351], [7.669, 0.341, 24.412], [2.42, 2.743, 22.397], [4.56, 8.764, 16.404], [10.631, 6.777, 20.132], [4.171, 5.59, 24.409], [5.94, 5.139, 19.413], [9.419, 7.992, 22.4], [5.922, 0.017, 22.593], [2.462, 8.904, 16.74], [8.07, 1.936, 14.44], [5.919, 5.267, 22.594], [4.085, 3.836, 20.768], [7.67, 9.403, 22.887], [1.886, 3.724, 17.864], [2.422, 6.738, 23.98], [5.851, 3.113, 20.277], [10.792, 3.972, 20.637], [8.852, 3.426, 16.814], [9.419, 0.016, 22.598], [7.994, 6.693, 20.326], [5.921, 1.488, 23.981], [7.797, 3.978, 20.823], [9.42, 1.488, 23.982], [5.919, 6.738, 23.983], [7.668, 5.591, 24.407], [4.266, 9.623, 20.777], [5.672, 2.469, 15.211], [9.006, 3.354, 18.822], [0.671, 0.341, 24.408], [2.421, 1.49, 23.98], [2.679, 8.659, 18.797], [0.822, 9.196, 20.754], [2.174, 7.431, 20.312], [7.668, 4.154, 22.882], [3.965, 2.376, 15.927], [0.671, 4.154, 22.881], [7.229, 1.519, 20.338], [9.958, 1.824, 16.797], [1.847, 1.677, 19.548], [9.451, 8.496, 20.195], [2.423, 5.268, 22.59], [9.708, -0.086, 17.594], [4.166, 8.031, 24.352], [9.419, 2.742, 22.398], [2.189, 3.775, 19.756], [6.239, -0.19, 18.065], [8.73, 0.266, 14.322], [1.252, 7.336, 16.703], [5.072, 4.564, 15.003], [0.49, 3.917, 13.578], [2.359, 5.712, 19.542], [7.935, 2.808, 12.218], [5.886, 7.999, 19.189], [1.301, 1.994, 14.629], [10.512, 6.169, 15.964], [9.427, 7.206, 15.225], [9.602, 5.435, 17.591], [7.684, 9.368, 20.815], [5.93, 6.701, 20.292], [9.35, 8.587, 18.263], [7.552, 9.825, 13.465], [9.641, 4.383, 15.258], [2.023, 1.958, 16.786], [1.174, 5.653, 14.682], [10.489, 10.164, 14.29], [4.258, 6.764, 20.864], [5.376, 8.951, 14.293], [9.672, 1.436, 12.501], [5.8, 5.637, 13.842], [8.412, 10.201, 15.972], [3.658, 0.262, 17.577]]}, "run_times": ["melt and quench of 2 cells with the learned potential PET-MAD, 64 runs (170 atoms): 2,051 to 5,493 s each on 4 vCPUs (AMD EPYC, Intel Xeon).", "r²SCAN relaxation, 128 runs (170 atoms): 131 to 1,350 s each on 16 vCPUs (AMD EPYC, Intel Xeon).", "HSE06 single point, 4 runs (170 atoms): 487 to 845 s each on 16 vCPUs (AMD EPYC, Intel Xeon)."]}